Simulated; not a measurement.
{"formula": "Rb2NaZnF6", "space_group": "Fm-3m", "property": "electric field gradients and quadrupole couplings", "method": {"name": "r²SCAN", "program": "dft", "known_error": "In our tests on 74 crystals, none a known magnet or with a U, 83 quadrupole couplings lay typically 10% from the measured ones, but small ones can be far off, and in four salts with nearly degenerate d orbitals Fe's Mössbauer splittings were mostly 1.6 to 3 times too large."}, "notes": ["The gradients are for atoms at rest. Vzz is the tensor's principal value of largest size.", "The gradients are those of the magnetic state, whose order, uneven filling of the orbitals or slight distortion can give a site a gradient or an asymmetry that the structure's symmetry forbids. Where it makes a site's atoms differ, the largest is given.", "The remaining notes are on the crystal's structure and ground state.", "Without a U, r²SCAN can turn an insulating oxide or halide with moments into a metal.", "r²SCAN can give a metal moments that are too large, or that the real one lacks, and can choose the wrong order."], "caution": "The crystal's structure or ground state is in some doubt; see the notes after the results.", "values": {"sites": {"Rb": {"Vzz_1e21_V_per_m2": 0.0}, "Na": {"Vzz_1e21_V_per_m2": 0.0}, "Zn": {"Vzz_1e21_V_per_m2": 0.0}, "F": {"Vzz_1e21_V_per_m2": 12.8, "asymmetry": 0.0, "Vzz_axis": "along ⟨100⟩ (towards a neighbouring Zn)"}}}, "structure": {"cell": {"a": 8.41}, "sites": [["Rb", "8c", 0.25, 0.25, 0.25], ["Na", "4a", 0, 0, 0], ["Zn", "4b", 0.5, 0.5, 0.5], ["F", "24e", 0.2688, 0, 0]], "relaxed_in": "r²SCAN", "starting_structure": "a calculated one from the Alexandria database"}, "ground_state": {"method": "r²SCAN", "program": "dft", "energy_above_hull_meV_per_atom": 0, "magnetic_order": "ferromagnetic"}, "notes_on_the_results": {"notes": ["Among the atoms of F, Vzz lies along 3 different directions.", "By Löwdin's projections, F's p orbital along the axis of Vzz holds 1.79 electrons, and the two across it 1.97 each on average. These counts move charge from anions to cations, so they compare only between sites with like neighbours, and to about 0.03 electron. In our tests an imbalance of under 0.2 electron followed the gradient poorly.", "The remaining notes are on the crystal's structure and ground state.", "The Zn ions lie on a symmetry axis and, by a rough count from the net moment, may have their d level partly filled. Uniform strains that split it led to no clearly lower state, but no run started from a Jahn–Teller distortion that alternates from ion to ion. So r²SCAN could have missed a gap that needs such a distortion, or an order of the orbitals or charges."]}, "run_times": {"this_property": ["r²SCAN single point with electric field gradients, 2 runs (10 atoms, spin-polarised): 13 s (11×11×11 k-mesh) and 19 s (14×14×14 k-mesh) on 16 vCPUs (Intel Xeon).", "r²SCAN single point (10 atoms, 1,024 k-points, spin-polarised): 41 s on 4 vCPUs (Intel Xeon).", "Together these used 11 vCPU-minutes."]}}